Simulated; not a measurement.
{"formula": "Rb2AuBrF8", "space_group": "Immm", "property": "relaxed structure and formation energy", "method": {"name": "r²SCAN", "program": "dft", "known_error": "On oxides and halides in our tests, it missed measured formation enthalpies by 0.07 eV per atom and volumes by 1% on average. Its competing phases and elements may have used any of our builds. Put on one zero, their energies agreed within 0.13 meV per atom in nine of ten, but about one magnetic run in fifty ended in another state."}, "notes": ["A learned potential took the relaxation's first steps, and DFT finished it. No distortion of lower symmetry was looked for, except any that an order of spins or orbitals brings, so the crystal may be unstable against one.", "The values with spin–orbit coupling rest on a further run, with no atom moved. All the others leave it out.", "The hull is built from a list of measured and predicted phases of these elements, in the same method. Most of those were relaxed by a learned potential and then loosely by DFT, which in a few left the potential's cell as it was.", "In our tests the cohesive energies of 22 transition metals missed by 0.4 eV per atom on average, and a compound carries its elements' errors in proportion.", "A label such as F1 counts that element's sites, in the structure's order.", "The formation energy is relative to bcc Rb, fcc Au, solid Br₂ and F₂ molecules.", "Our list of phases has no other structure of this formula, so none was compared.", "In our tests on compounds of Rh, Ir, Pd, Pt or Au with oxygen or a halogen, the gap in r²SCAN was typically 30 to 50% narrower than HSE06's, which may itself be too wide."], "structure": {"cell": {"a": 5.211, "b": 6.55, "c": 12.056}, "sites": [["Rb", "4i", 0, 0, 0.2177], ["Au", "2b", 0, 0.5, 0.5], ["Br", "2d", 0.5, 0, 0.5], ["F", "4g", 0, 0.2079, 0], ["F", "4j", 0.5, 0, 0.3407], ["F", "8l", 0, 0.2971, 0.3834]], "relaxed_in": "r²SCAN", "before_relaxation": {"source": "a calculated one, made by putting other elements into a structure from the Materials Project or the Crystallography Open Database and relaxing it with the learned potential PET-OMat", "space_group": "Immm", "cell": {"a": 5.489, "b": 6.778, "c": 12.189}, "sites": [["Rb", "4i", 0, 0, 0.2206], ["Au", "2b", 0, 0.5, 0.5], ["Br", "2d", 0.5, 0, 0.5], ["F", "4g", 0, 0.2147, 0], ["F", "4j", 0.5, 0, 0.3408], ["F", "8l", 0, 0.3017, 0.3835]]}}, "values": {"formation_energy_eV_per_atom": -1.845, "energy_above_hull_meV_per_atom": 2, "cohesive_energy_eV_per_atom": 2.95, "band_gap_eV": 2.65, "gap_is_direct": false, "least_direct_gap_eV": 2.67, "density_g_per_cm3": 4.84, "volume_Å3_per_atom": 17.14, "magnetic_order": "none", "formation_energy_with_spin_orbit_eV_per_atom": -1.854, "band_gap_with_spin_orbit_eV": 2.69, "least_direct_gap_with_spin_orbit_eV": 2.71, "dimensions_of_bonding": 3, "is_polar": false, "nearest_neighbours_Å": {"Br–F": 1.91, "Au–F": 1.93, "Rb–F": 2.79}, "neighbours": {"Rb": "12 F at 2.79 to 3.35 Å [distorted RbF₁₂ anticuboctahedron]", "Au": "4 F at 1.93 Å [AuF₄ square, angles 87 to 93°]", "Br": "4 F (2 at 1.91 and 2 at 1.92 Å) [BrF₄ square]", "F1": "1 Br at 1.91 Å and 2 Rb at 2.96 Å", "F2": "1 Br at 1.92 Å and 4 Rb (2 at 3.00 and 2 at 3.35 Å)", "F3": "1 Au at 1.93 Å and 3 Rb (1 at 2.79 and 2 at 3.17 Å)"}, "shortest_distances_of_other_pairs_Å": {"Rb–Au": 3.7}, "lowest_mixture_of_other_formulas": [{"formula": "RbAuF4", "space_group": "I4/mcm", "share_of_atoms": 0.5, "formation_energy_eV_per_atom": -1.954, "structure_is_from": "the Materials Project"}, {"formula": "RbBrF4", "space_group": "I4/mcm", "share_of_atoms": 0.5, "formation_energy_eV_per_atom": -1.739, "structure_is_from": "OQMD"}], "energy_above_that_mixture_meV_per_atom": 2}, "notes_on_the_results": {"notes": ["No moments survive from a start with parallel spins.", "The band gap is indirect, from the zone-boundary point k = (0.5, 0, 0.5) to the zone-boundary point k = (0, 0.5, 0.5). The least direct gap lies at the zone-boundary point k = (0.5, 0, 0.5). Here k is in the reciprocal axes of the conventional cell."]}, "run_times": {"relaxation_and_ground_state": ["r²SCAN single point, 3 runs (12 atoms): from 14 s (32 k-points) to 25 s (240 k-points) on 4 vCPUs (Intel Xeon), summing to 57 s.", "r²SCAN relaxation (12 atoms, 48 k-points, 5 steps): 15 s on 4 vCPUs (Intel Xeon).", "r²SCAN single point with band energies, 2 runs (12 atoms, 48 k-points): 20 s (bands at 55 k-points) and 22 s (bands at 26 k-points) on 4 vCPUs (Intel Xeon).", "r²SCAN+SOC single point with band energies (12 atoms, 32 k-points, bands at 11 k-points): 8 s on 16 vCPUs (Intel Xeon).", "Together these used 9.7 vCPU-minutes."]}}